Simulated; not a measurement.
{"material": "amorphous SiO₂/largely crystalline HfO₂ with an oxide layer of 75% W and 25% Lu", "family": "dipole layers between amorphous silica and largely crystalline hafnia", "design": {"dopant": "Lu", "codopant": "W", "share": 75}, "added_cations_1e14_per_cm2": {"Lu": 1.81, "W": 5.44}, "method": "Learned potentials made this structure. NEP89 quenched the two films, and PET-MAD relaxed them, and then, with every mass set to 25 u, melted the middle of the stack at 5000 K, held it at 3200 K for 4.5 ps, cooled it to 1400 K in 9 ps and then to 100 K, and relaxed it. r²SCAN at 500 eV (PAW, Γ point, dipole correction) then relaxed it for up to 12 steps, towards 0.12 eV/Å. Atoms tagged 0 stayed where the potentials put them, and those tagged 2 moved as one body. The undoped stacks' and crystalline oxides' values were calculated beforehand in the DFT code, with the same PAW files. A threshold shift is the vacuum step of a blank, which is the same stack with a layer of HfO₂, less this stack's.", "check_against_measurements": "This method missed its check: for six elements, differences between mean shifts were 0.32 V off, where 0.25 was allowed and predicting no change gives 0.44. That supports a large change's direction, and not its size. The other quantities are unchecked. No measured shift was compared for Lu. No measured shift was compared for W.", "limits": "There is no silicon channel, gate metal or fixed charge, and the layer was put at the interface by hand. The potentials have no explicit long-range electrostatics. PET-MAD's energies favour large dipoles more than r²SCAN's do, so it probably exaggerates differences between layers. The slab's free faces can set its gap. The melt's height is fixed by an assumed volume for each oxide, which the added thickness mostly repeats.", "note": "This is one small glass. Its step scatters from glass to glass by 0.6 to 1.2 V, depending on the layer, so only the mean of many is a prediction. A state's shares are as the DFT code divides it among the atoms, and another division would give other shares.", "zero_of_the_shifts": "The blank only adds HfO₂ to HfO₂, which should shift nothing, yet its vacuum step lies 0.26 ± 0.05 V from that of the stack with no layer, for an unknown cause. So the zero of these shifts is unsure by about that much, and those from the blank were mostly more negative than the measured ones. This layer's mean shift is negative from the blank and positive from the stack with no layer, so the calculation doesn't show which way it moves a threshold.", "threshold_shift_of_all_cells_V": {"mean": -0.038, "standard_error": 0.074, "cells": 126, "mean_from_the_stack_with_no_layer": 0.243}, "r2SCAN": {"vacuum_step_hafnia_less_silica_eV": -0.914, "slab_gap_eV": 2.696, "highest_filled_state_shares": {"O": 0.95, "Si": 0.0, "Hf": 0.05, "W": 0.0, "Lu": 0.0}, "lowest_empty_state_shares": {"O": 0.38, "Si": 0.03, "Hf": 0.0, "W": 0.58, "Lu": 0.0}, "threshold_shift_V": -0.548, "largest_force_left_eV_per_angstrom": 0.105, "dopants": {"Lu": {"effective_coordination_number": 6.14, "oxygen_bond_angstrom": 2.293, "share_of_its_oxygens_on_Si": 0.0, "share_of_its_oxygens_on_Hf": 0.75}, "W": {"effective_coordination_number": 4.3, "oxygen_bond_angstrom": 1.825, "share_of_its_oxygens_on_Si": 0.22, "share_of_its_oxygens_on_Hf": 0.52}}, "Si_O_Si_bridges": 44, "oxygens_on_one_Si": 8, "O_O_bonds": 0}, "structure_from_the_learned_potentials": {"cell_angstrom": [10.5, 10.5, 31.0], "elements": "O Si O O O O O O O O O O O Si Si Si O O Si Si O O O O Si Si O Si Si O Si O Si O O O O Si O Si Si O O O Si O O O O O Si O O O O O O O Si O Si O Si O O Si Si Si Si O O O Hf O O Hf Hf O O O O O O O O O O O O Hf O O O Hf O Hf O O O O O O Hf O Hf O O Hf Hf Hf O O Hf O O O Hf Hf O O O O Hf O Hf Hf O Hf O Hf O Hf O O Hf Hf O O O Hf O O O Hf O O O W O O O O O O W O O O O O Lu W O O W O Lu O O W W O O", "tags": "01100111000100001100110111110001100100111000001010010110000111100011001111121122222111212221111211212221112211212222112211212122112221122211121211111111111111111111111111111", "positions_angstrom": [[9.02, 7.674, 6.379], [9.84, 8.358, 11.602], [2.754, 7.397, 11.196], [6.569, 7.898, 8.989], [5.704, 0.952, 8.03], [3.783, 8.706, 13.27], [5.782, 4.582, 12.916], [2.831, 1.624, 9.994], [7.184, 9.766, 6.441], [5.627, 4.313, 5.813], [6.888, 3.154, 7.697], [9.889, 2.547, 12.412], [9.786, 10.264, 6.338], [10.114, 6.482, 6.717], [3.222, 9.884, 6.659], [6.782, 3.162, 6.069], [9.633, 7.415, 12.89], [1.606, 7.152, 13.641], [4.653, 4.762, 7.078], [9.652, 3.538, 6.353], [5.955, 7.559, 12.5], [0.279, 7.624, 10.5], [3.261, 10.345, 8.211], [5.666, 2.198, 10.116], [5.386, 6.022, 12.24], [1.807, 7.898, 10.004], [1.899, 9.522, 10.089], [0.16, 6.397, 13.609], [9.175, 4.836, 8.975], [6.327, 1.685, 5.579], [5.993, 0.391, 6.506], [7.078, 10.466, 9.923], [5.305, 9.055, 12.754], [0.166, 2.249, 6.212], [3.303, 5.57, 6.654], [0.256, 5.016, 12.762], [5.41, 5.811, 8.044], [2.508, 6.942, 7.071], [5.125, 10.118, 11.487], [6.124, 0.81, 10.902], [7.634, 9.001, 9.608], [2.224, 7.022, 8.663], [3.272, 8.268, 6.578], [9.987, 6.098, 8.309], [8.67, 9.215, 6.869], [1.891, 0.118, 6.038], [8.37, 8.523, 10.969], [4.352, 3.371, 7.915], [6.952, 1.372, 12.17], [10.084, 5.055, 5.906], [0.534, 0.724, 6.741], [9.49, 4.413, 10.493], [1.067, 7.062, 6.359], [4.726, 1.719, 13.63], [5.566, 5.93, 10.627], [8.748, 9.251, 8.491], [8.274, 3.358, 5.497], [9.363, 3.619, 7.936], [5.638, 2.512, 8.504], [3.58, 3.339, 11.908], [7.201, 0.685, 13.617], [3.889, 6.056, 12.938], [10.451, 3.91, 11.65], [4.597, 10.316, 5.939], [0.81, 0.624, 8.37], [6.348, 6.304, 9.244], [2.398, 2.47, 11.283], [2.958, 7.374, 12.797], [2.168, 0.381, 9.26], [7.698, 5.417, 9.239], [0.076, 9.752, 12.124], [1.281, 3.526, 10.836], [0.4, 7.696, 19.302], [5.497, 6.216, 15.631], [7.439, 4.437, 16.926], [1.989, 0.899, 25.07], [2.002, 10.108, 21.407], [3.949, 5.744, 20.465], [3.738, 7.298, 25.502], [3.738, 10.105, 25.442], [7.237, 10.107, 25.45], [7.24, 2.048, 25.5], [3.739, 4.856, 25.448], [2.191, 7.678, 18.038], [7.342, 3.591, 21.846], [9.356, 9.545, 19.27], [8.979, 4.902, 23.494], [9.355, 6.762, 20.648], [8.988, 7.624, 23.686], [8.988, 0.902, 25.072], [5.487, 10.15, 23.489], [3.742, 9.122, 21.827], [3.777, 3.689, 21.951], [5.53, 9.805, 21.139], [1.44, 6.363, 20.256], [1.989, 6.15, 25.074], [7.241, 8.939, 21.844], [6.988, 6.161, 21.948], [8.978, 10.151, 23.488], [5.073, 6.242, 18.073], [7.237, 4.858, 25.456], [5.488, 4.902, 23.493], [5.49, 0.9, 25.074], [5.493, 3.043, 20.024], [7.524, 2.504, 20.084], [1.7, 1.429, 21.038], [3.738, 2.046, 25.5], [0.24, 3.486, 23.974], [7.826, 2.245, 16.574], [2.215, 4.876, 21.389], [1.986, 4.898, 23.492], [2.838, 3.431, 14.627], [3.741, 8.736, 23.971], [1.99, 2.371, 23.683], [5.489, 7.623, 23.689], [1.986, 10.146, 23.487], [9.887, 5.136, 16.738], [0.395, 2.673, 20.219], [0.236, 10.106, 25.44], [0.24, 7.298, 25.5], [8.435, 1.605, 18.473], [0.172, 9.175, 21.777], [0.239, 8.735, 23.97], [9.931, 6.648, 17.988], [7.239, 3.491, 23.977], [8.851, 10.085, 21.348], [7.24, 7.3, 25.503], [3.74, 3.487, 23.974], [0.468, 3.844, 21.852], [2.737, 9.753, 18.009], [0.24, 2.047, 25.499], [8.987, 6.152, 25.077], [5.491, 2.374, 23.688], [5.836, 8.545, 19.57], [5.423, 4.732, 21.29], [5.49, 6.151, 25.078], [8.989, 2.375, 23.686], [0.238, 4.856, 25.445], [6.902, 0.71, 20.772], [4.396, 2.099, 18.553], [2.918, 1.252, 17.313], [1.989, 7.62, 23.685], [2.047, 3.796, 19.65], [7.238, 8.74, 23.974], [6.329, 9.817, 13.767], [4.092, 0.221, 19.526], [10.102, 6.048, 15.056], [9.841, 0.253, 17.916], [9.171, 3.889, 19.94], [6.047, 1.984, 17.601], [0.443, 1.697, 18.272], [4.487, 9.052, 17.116], [9.334, 1.448, 20.938], [7.069, 5.13, 19.786], [5.649, 4.817, 16.624], [7.121, 1.682, 14.853], [5.384, 3.631, 15.318], [4.146, 4.029, 17.573], [8.824, 0.371, 13.545], [1.553, 9.473, 19.598], [1.491, 2.608, 16.258], [4.354, 3.374, 13.641], [0.679, 1.088, 14.674], [1.686, 1.384, 12.265], [0.026, 0.896, 13.065], [1.266, 4.609, 17.056], [2.778, 5.616, 18.465], [0.757, 9.872, 17.195], [7.228, 8.05, 17.155], [5.692, 7.956, 17.888], [8.335, 5.377, 21.08], [8.881, 0.331, 16.433], [9.66, 3.134, 16.248]]}, "structure_after_r2SCAN": {"cell_angstrom": [10.5, 10.5, 31.0], "elements": "O Si O O O O O O O O O O O Si Si Si O O Si Si O O O O Si Si O Si Si O Si O Si O O O O Si O Si Si O O O Si O O O O O Si O O O O O O O Si O Si O Si O O Si Si Si Si O O O Hf O O Hf Hf O O O O O O O O O O O O Hf O O O Hf O Hf O O O O O O Hf O Hf O O Hf Hf Hf O O Hf O O O Hf Hf O O O O Hf O Hf Hf O Hf O Hf O Hf O O Hf Hf O O O Hf O O O Hf O O O W O O O O O O W O O O O O Lu W O O W O Lu O O W W O O", "tags": "01100111000100001100110111110001100100111000001010010110000111100011001111121122222111212221111211212221112211212222112211212122112221122211121211111111111111111111111111111", "positions_angstrom": [[9.02, 7.674, 6.379], [9.876, 8.368, 11.627], [2.856, 7.452, 11.179], [6.569, 7.898, 8.989], [5.704, 0.952, 8.03], [3.813, 8.741, 13.312], [5.88, 4.671, 12.91], [2.803, 1.643, 9.996], [7.184, 9.766, 6.441], [5.627, 4.313, 5.813], [6.888, 3.154, 7.697], [9.935, 2.529, 12.379], [9.786, 10.264, 6.338], [10.114, 6.482, 6.717], [3.222, 9.884, 6.659], [6.782, 3.162, 6.069], [9.629, 7.428, 12.91], [1.632, 7.161, 13.578], [4.653, 4.762, 7.078], [9.652, 3.538, 6.353], [5.986, 7.65, 12.499], [0.336, 7.595, 10.563], [3.261, 10.345, 8.211], [5.701, 2.211, 10.113], [5.444, 6.102, 12.25], [1.841, 7.899, 10.017], [1.89, 9.524, 10.079], [0.173, 6.435, 13.631], [9.175, 4.836, 8.975], [6.327, 1.685, 5.579], [5.993, 0.391, 6.506], [7.066, 10.446, 9.965], [5.329, 9.136, 12.806], [0.166, 2.249, 6.212], [3.303, 5.57, 6.654], [0.18, 5.016, 12.839], [5.41, 5.811, 8.044], [2.508, 6.942, 7.071], [5.116, 10.212, 11.556], [6.156, 0.847, 10.938], [7.643, 8.994, 9.619], [2.224, 7.022, 8.663], [3.272, 8.268, 6.578], [9.987, 6.098, 8.309], [8.67, 9.215, 6.869], [1.891, 0.118, 6.038], [8.42, 8.522, 10.956], [4.352, 3.371, 7.915], [6.986, 1.424, 12.199], [10.084, 5.055, 5.906], [0.534, 0.724, 6.741], [9.57, 4.402, 10.472], [1.067, 7.062, 6.359], [4.885, 1.841, 13.86], [5.584, 5.977, 10.638], [8.748, 9.251, 8.491], [8.274, 3.358, 5.497], [9.363, 3.619, 7.936], [5.638, 2.512, 8.504], [3.728, 3.244, 11.969], [7.256, 0.776, 13.669], [3.946, 6.102, 12.948], [10.491, 3.928, 11.681], [4.597, 10.316, 5.939], [0.81, 0.624, 8.37], [6.348, 6.304, 9.244], [2.476, 2.471, 11.339], [3.005, 7.415, 12.788], [2.168, 0.381, 9.26], [7.698, 5.417, 9.239], [0.11, 9.756, 12.153], [1.402, 3.609, 10.982], [0.677, 8.087, 19.331], [5.835, 6.487, 15.545], [7.659, 4.705, 16.926], [2.289, 1.396, 25.178], [2.294, 10.531, 21.513], [4.254, 6.157, 20.479], [4.038, 7.795, 25.61], [4.038, 10.602, 25.551], [7.537, 10.604, 25.558], [7.54, 2.545, 25.609], [4.038, 5.352, 25.556], [2.468, 8.067, 18.072], [7.633, 4.04, 21.938], [9.626, 9.925, 19.42], [9.278, 5.399, 23.602], [9.644, 7.18, 20.699], [9.287, 8.12, 23.795], [9.288, 1.398, 25.181], [5.787, 10.647, 23.597], [4.048, 9.586, 21.944], [4.065, 4.167, 22.046], [5.83, 10.236, 21.227], [1.742, 6.818, 20.33], [2.289, 6.647, 25.183], [7.543, 9.395, 21.958], [7.271, 6.62, 21.963], [9.277, 10.648, 23.596], [5.347, 6.633, 17.991], [7.536, 5.355, 25.564], [5.787, 5.399, 23.601], [5.79, 1.397, 25.182], [5.786, 3.438, 20.066], [7.83, 2.938, 20.184], [1.997, 1.851, 21.123], [4.038, 2.543, 25.608], [0.539, 3.983, 24.083], [8.014, 2.478, 16.576], [2.502, 5.349, 21.483], [2.286, 5.394, 23.6], [2.951, 3.594, 14.652], [4.04, 9.233, 24.08], [2.289, 2.868, 23.791], [5.788, 8.12, 23.797], [2.286, 10.643, 23.595], [10.102, 5.377, 16.868], [0.705, 3.114, 20.327], [0.536, 10.602, 25.548], [0.539, 7.795, 25.608], [8.619, 2.005, 18.528], [0.464, 9.647, 21.912], [0.539, 9.232, 24.078], [10.265, 6.949, 18.043], [7.538, 3.988, 24.085], [9.143, 10.537, 21.479], [7.54, 7.796, 25.611], [4.039, 3.984, 24.082], [0.764, 4.306, 21.949], [3.022, 10.137, 18.122], [0.54, 2.544, 25.607], [9.287, 6.649, 25.186], [5.791, 2.87, 23.796], [6.122, 8.879, 19.732], [5.704, 5.152, 21.337], [5.789, 6.648, 25.186], [9.288, 2.872, 23.794], [0.537, 5.353, 25.554], [7.199, 1.146, 20.88], [4.655, 2.49, 18.606], [3.125, 1.618, 17.429], [2.288, 8.117, 23.793], [2.322, 4.25, 19.753], [7.538, 9.237, 24.082], [6.353, 9.914, 13.814], [4.394, 0.618, 19.601], [10.206, 6.184, 15.129], [10.053, 0.638, 18.062], [9.482, 4.33, 19.999], [6.223, 2.287, 17.567], [0.647, 2.094, 18.409], [4.801, 9.463, 17.261], [9.62, 1.895, 21.003], [7.363, 5.503, 19.837], [5.888, 5.133, 16.597], [7.279, 1.809, 14.884], [5.52, 3.917, 15.336], [4.4, 4.406, 17.628], [8.865, 0.404, 13.572], [1.876, 9.825, 19.722], [1.619, 2.846, 16.322], [4.478, 3.479, 13.706], [0.725, 1.2, 14.693], [1.749, 1.384, 12.3], [0.078, 0.916, 13.096], [1.487, 4.849, 17.12], [3.041, 5.991, 18.501], [0.979, 10.266, 17.361], [7.508, 8.483, 17.267], [5.987, 8.35, 18.023], [8.621, 5.802, 21.149], [9.079, 0.608, 16.578], [9.869, 3.371, 16.303]]}, "run_times": ["melt and quench of 2 cells with the learned potential PET-MAD, 64 runs (173 atoms): 2,756 to 6,761 s each on 4 vCPUs (AMD EPYC, Intel Xeon).", "r²SCAN relaxation, 127 runs (173 atoms): 136 to 1,190 s each on 16 vCPUs (AMD EPYC, Intel Xeon).", "HSE06 single point, 4 runs (173 atoms): 491 to 932 s each on 16 vCPUs (AMD EPYC, Intel Xeon)."]}